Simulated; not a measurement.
{"formula": "SrIn2SnBr6", "space_group": "R3", "property": "effective masses", "method": {"name": "r²SCAN+rVV10 without spin–orbit coupling or phonons, as the bare bands' conductivity masses, averaged over each edge's carriers at 300 K", "program": "The DFT code and BoltzTraP2 26.3.1", "known_error": "In our tests against HSE06 with spin–orbit coupling, r²SCAN's mean masses were 8% off for the electrons of 12 semiconductors and 13% off for the holes of nine, which were mostly too light."}, "notes": ["A carrier's mass is the harmonic mean over directions.", "The distance to the next band is the least at one k-point, among the states within 0.1 eV of the edge.", "Spin–orbit coupling on its heavy atoms can change the masses markedly.", "Coordinates of k are in the reciprocal axes of the conventional cell.", "The remaining notes are on the crystal's structure and ground state.", "The gap of a halide in r²SCAN+rVV10 is typically 25 to 35% too narrow, by our tests."], "caution": "The crystal's structure or ground state is in some doubt; see the notes after the results.", "values": {"electron_mass_mₑ": 1.2, "electron_masses_by_direction_mₑ": {"in the ab plane": 2.0, "along c": 0.71}, "electron_density_of_states_mass_mₑ": 1.3, "effective_density_of_conduction_states_at_300_K_per_cm3": 3.5e+19, "conduction_bottom_at": "zone-boundary point k = (0, 0, 1.5)", "distance_to_the_next_conduction_band_eV": 0.57, "hole_mass_mₑ": 1.5, "hole_masses_by_direction_mₑ": {"in the ab plane": 1.2, "along c": 3.1}, "hole_density_of_states_mass_mₑ": 1.5, "effective_density_of_valence_states_at_300_K_per_cm3": 4.6e+19, "valence_top_at": "zone-boundary point k = (0, 0, 1.5)", "distance_to_the_next_valence_band_eV": 0.08}, "structure": {"cell": {"a": 8.219, "c": 18.525}, "sites": [["Sr", "3a", 0, 0, 0], ["In", "3a", 0, 0, 0.2292], ["In", "3a", 0, 0, 0.7309], ["Sn", "3a", 0, 0, 0.5021], ["Br", "9b", 0.0387, 0.407, 0.7736], ["Br", "9b", 0.038, 0.6189, 0.2678]], "relaxed_in": "r²SCAN+rVV10", "starting_structure": "a calculated one from the Alexandria database"}, "ground_state": {"method": "r²SCAN+rVV10", "program": "dft", "energy_above_hull_meV_per_atom": 78, "magnetic_order": "none"}, "notes_on_the_results": {"notes": ["The remaining notes are on the crystal's structure and ground state.", "The crystal's relaxation moved far from the starting structure."]}, "run_times": {"this_property": ["r²SCAN+rVV10 single point with band energies (10 atoms, 3×3×3 k-mesh, bands at 30 k-points): 23 s on 4 vCPUs (Intel Xeon).", "r²SCAN+rVV10 single point with band energies, 4 runs (10 atoms, 3×3×3 k-mesh): from 8 s (bands at 160 k-points) to 22 s (bands at 320 k-points) on 16 vCPUs, summing to 54 s.", "BoltzTraP2, band interpolation and Boltzmann transport (10 atoms, 4 bands, 288 irreducible k-points): 5 s on 4 vCPUs (AMD EPYC).", "Together these used 16 vCPU-minutes."]}}